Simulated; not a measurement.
{"series": "Exchange of hydroxide, oxide or water for C₁₀H₁₆N₂O₈, to give Hf(IV) with 1 × ethylenediaminetetraacetate, at a net charge of q", "what_changes": "the net charge q, by protons", "about": "These values are gathered from the members' own records, and the series may have further members that aren't given here. A pair of members is compared in the methods that have both. The methods disagree on it if two put it in opposite orders, each by more than any stated margin, and it's otherwise too close to tell if one is within that margin. Signs are counted likewise. A percentage is null where the mean size is within the margin. Agreement between methods doesn't show that they're right.", "quantities": [{"quantity": "log₁₀ K of exchange, with 12 outer waters", "methods_and_checks": ["Single points in def2-TZVPD and SMD water, with any CCSD(T) in a local approximation (DLPNO) and near its basis limit, on B3LYP-D4's structures and vibrations of the lowest forms that a learned potential proposed, at 25 °C. Any CCSD(T) has ωB97M-V's outer waters. All methods share their arrangements, which scatter by about 6 kJ/mol a solute, so small differences between members may be chance. We found too few measured constants of this sort to check it. As a rough guide, this is the check of our binding constants. Against 553 binding constants that were measured, or follow from measured constants, ωB97M-V's values with 12 outer waters were 2.5 powers of ten off on average (50% of their mean size), with a mean error of +1.8."], "members": [{"member": "q = +2", "note": "[Hf(OH)₂(H₂O)₆]²⁺ + C₁₀H₁₆N₂O₈ ⇌ [Hf(C₁₀H₁₄N₂O₈)(H₂O)₂]²⁺ + 6 H₂O.", "ωB97M-V": 15.6, "PBE0-D3(BJ)": 20.0, "r²SCAN-D4": 14.4}, {"member": "q = 0", "note": "[Hf(OH)₄(H₂O)₂] + C₁₀H₁₆N₂O₈ ⇌ [Hf(C₁₀H₁₂N₂O₈)(H₂O)₂] + 4 H₂O.", "ωB97M-V": 30.8, "PBE0-D3(BJ)": 30.7, "r²SCAN-D4": 27.3}], "agreement": {"margin": 0.5, "all methods": {"on_each_member's_sign": {"agree": 2, "disagree": 0}, "on_each_pair's_order": {"agree": 1, "disagree": 0}}, "PBE0-D3(BJ) against ωB97M-V": {"on_each_member's_sign": {"agree": 2, "disagree": 0}, "on_each_pair's_order": {"agree": 1, "disagree": 0}, "mean_difference": 2.15, "mean_absolute_difference_as_percent_of_the_mean_size": 9.7, "mean_absolute_difference_in_changes_between_members_as_percent_of_their_mean_size": 29.6}, "r²SCAN-D4 against ωB97M-V": {"on_each_member's_sign": {"agree": 2, "disagree": 0}, "on_each_pair's_order": {"agree": 1, "disagree": 0}, "mean_difference": -2.35, "mean_absolute_difference_as_percent_of_the_mean_size": 10.1, "mean_absolute_difference_in_changes_between_members_as_percent_of_their_mean_size": 15.1}}}, {"quantity": "log₁₀ K of exchange, with no outer waters", "methods_and_checks": ["Single points in def2-TZVPD and SMD water, with any CCSD(T) in a local approximation (DLPNO) and near its basis limit, on B3LYP-D4's structures and vibrations of the lowest forms that a learned potential proposed, at 25 °C. Each species' form was chosen by ωB97M-V, allowing for outer waters, and so needn't be its lowest without them, or in another method. We found too few measured constants of this sort to check it. As a rough guide, this is the check of our binding constants. Against 553 binding constants that were measured, or follow from measured constants, ωB97M-V's values with no outer waters were 9.3 powers of ten off on average (185% of their mean size), with a mean error of +9.3."], "members": [{"member": "q = +2", "note": "[Hf(OH)₂(H₂O)₆]²⁺ + C₁₀H₁₆N₂O₈ ⇌ [Hf(C₁₀H₁₄N₂O₈)(H₂O)₂]²⁺ + 6 H₂O.", "ωB97M-V": 22.3, "PBE0-D3(BJ)": 22.9, "r²SCAN-D4": 17.5, "LC-ωPBE-D3(BJ)": 25.6}, {"member": "q = 0", "note": "[Hf(OH)₄(H₂O)₂] + C₁₀H₁₆N₂O₈ ⇌ [Hf(C₁₀H₁₂N₂O₈)(H₂O)₂] + 4 H₂O.", "ωB97M-V": 36.5, "PBE0-D3(BJ)": 34.9, "r²SCAN-D4": 32.0, "LC-ωPBE-D3(BJ)": 38.1}], "agreement": {"margin": 0.5, "all methods": {"on_each_member's_sign": {"agree": 2, "disagree": 0}, "on_each_pair's_order": {"agree": 1, "disagree": 0}}, "PBE0-D3(BJ) against ωB97M-V": {"on_each_member's_sign": {"agree": 2, "disagree": 0}, "on_each_pair's_order": {"agree": 1, "disagree": 0}, "mean_difference": -0.5, "mean_absolute_difference_as_percent_of_the_mean_size": 3.7, "mean_absolute_difference_in_changes_between_members_as_percent_of_their_mean_size": 15.5}, "r²SCAN-D4 against ωB97M-V": {"on_each_member's_sign": {"agree": 2, "disagree": 0}, "on_each_pair's_order": {"agree": 1, "disagree": 0}, "mean_difference": -4.65, "mean_absolute_difference_as_percent_of_the_mean_size": 15.8, "mean_absolute_difference_in_changes_between_members_as_percent_of_their_mean_size": 2.1}, "LC-ωPBE-D3(BJ) against ωB97M-V": {"on_each_member's_sign": {"agree": 2, "disagree": 0}, "on_each_pair's_order": {"agree": 1, "disagree": 0}, "mean_difference": 2.45, "mean_absolute_difference_as_percent_of_the_mean_size": 8.3, "mean_absolute_difference_in_changes_between_members_as_percent_of_their_mean_size": 12.0}}}, {"quantity": "the product's shortest bond from the centre to that ligand, in Å", "methods_and_checks": ["B3LYP-D4 in C-PCM water, with no outer waters. Each species' form was chosen by ωB97M-V, allowing for outer waters, and so needn't be its lowest without them, or in another method."], "members": [{"member": "q = +2", "note": "In [Hf(C₁₀H₁₄N₂O₈)(H₂O)₂]²⁺.", "B3LYP-D4": 2.077}, {"member": "q = 0", "note": "In [Hf(C₁₀H₁₂N₂O₈)(H₂O)₂].", "B3LYP-D4": 2.116}]}]}